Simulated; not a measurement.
{"formula": "K4Hf5O12", "space_group": "P-3m1", "property": "band gap under pressure", "method": {"name": "r²SCAN, from cells of slightly less and more volume with the shape and atoms relaxed, at 0 K", "program": "dft", "known_error": "In our tests of r²SCAN on nine mostly stiff crystals without moments, the gap's dE/d ln V was on average 1.0 eV from the measured one and its dE/dP 7 meV per GPa, though a soft crystal's error per GPa can be many times that."}, "notes": ["The slopes leave out spin–orbit coupling, which can change them.", "The remaining notes are on the crystal's structure and ground state.", "The gap in r²SCAN is typically 20 to 30% too narrow, by our tests."], "structure": {"cell": {"a": 5.786, "c": 10.372}, "sites": [["K", "2c", 0, 0, 0.3221], ["K", "2d", "1/3", "2/3", 0.1126], ["Hf", "1a", 0, 0, 0], ["Hf", "2d", "1/3", "2/3", 0.4762], ["Hf", "2d", "1/3", "2/3", 0.7835], ["O", "6i", 0.1651, 0.8349, 0.8787], ["O", "6i", 0.4904, 0.5096, 0.6227]], "relaxed_in": "r²SCAN", "starting_structure": "a calculated one from the Materials Project"}, "values": {"gap_slope_with_pressure_meV_per_GPa": -7.7, "gap_slope_with_log_volume_eV": 1.13, "least_direct_gap_slope_with_log_volume_eV": 1.13, "hydrostatic_bulk_modulus_GPa": 147}, "ground_state": {"method": "r²SCAN", "program": "dft", "energy_above_hull_meV_per_atom": 0, "band_gap_eV": 3.8, "band_gap_with_spin_orbit_eV": 3.8, "magnetic_order": "none"}, "notes_on_the_results": {"notes": ["With 2% less and more volume (steps of 0.02 in ln V), and the shape and atoms relaxed, the pressure changes by +3.06 and −2.81 GPa, which is a bulk modulus of 147 GPa. Each 1% of volume changes a by 0.32% and c by 0.35%.", "The r²SCAN gap changes by −21 meV when squeezed and by +24 meV when stretched, so dE/d ln V is 1.13 eV and dE/dP is −7.7 meV per GPa.", "The gap stays direct, so the least direct gap has nearly the same slope."]}, "run_times": {"this_property": ["r²SCAN relaxation in a fixed cell, 5 runs (21 atoms, 196 k-points): from 13 s (2 steps) to 19 s (5 steps) on 16 vCPUs (AMD EPYC), summing to 83 s.", "r²SCAN single point with band energies, 3 runs (21 atoms, 36 k-points, bands at 43 k-points): 9 to 10 s each on 16 vCPUs (AMD EPYC), summing to 29 s.", "Together these used 30 vCPU-minutes."]}}